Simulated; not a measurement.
{"formula": "SrHfGeO5", "space_group": "C2/c", "property": "lattice thermal conductivity", "of": {"temperature_K": 300}, "method": {"name": "the phonons' Boltzmann equation with three-phonon, four-phonon and isotope scattering, and wave-like tunnelling between branches, on forces from r²SCAN", "program": "The DFT code, phono3py 4.13 and FourPhonon 1.3, with our own scripts for the force constants", "known_error": "In our test of r²SCAN near 300 K on 44 crystals that are bonded in three dimensions, it lay typically 13% above single crystals' measured values and 50% above polycrystals', and one in ten was off by a factor of 2."}, "notes": ["The crystal is taken as perfectly ordered, and any mixing of its elements on one kind of site, as in a solid solution, would usually lower the conductivity, and greatly if their masses differ widely.", "The conductivity is a mean over directions, for the perfect lattice as it is at 0 K, whether or not that survives to this temperature.", "The force constants were fitted to the forces in 86 randomly displaced supercells, with Born charges found by perturbation theory with r²SCAN.", "The strongest bonds set the cubic forces' share, which says little of a loosely held atom.", "The carriers' medians are weighted by the heat that each mode carries, and that of the free path needn't be the product of the other two. These medians follow whichever modes still carry the heat, so more scattering can raise them.", "Branches are counted from the lowest at each wavevector.", "The phonons' mesh has 490 wavevectors, and a listed mode's share of the heat is that of all its equivalent wavevectors together. The modes nearest Γ also stand for the longer waves that the mesh misses, so their shares, and those of the lowest frequencies, depend on the mesh. The four-phonon rates are sampled at random, so the lifetime and share of a mode that is scattered mostly that way can be far off.", "Tunnelling between branches is in the conductivity, and is left out of the shares of the heat and of the medians.", "Wavevectors q are in the reciprocal axes of the conventional cell.", "The values leave out spin–orbit coupling.", "The remaining notes are on the crystal's structure and ground state.", "The gap in r²SCAN is typically 20 to 30% too narrow, by our tests."], "structure": {"cell": {"a": 6.971, "b": 9.315, "c": 7.512, "beta": 113.49}, "sites": [["Sr", "4e", 0, 0.3304, 0.25], ["Hf", "4a", 0, 0, 0], ["Ge", "4e", 0, 0.6827, 0.25], ["O", "4e", 0, 0.074, 0.25], ["O", "8f", 0.1006, 0.2095, 0.6143], ["O", "8f", 0.1856, 0.4344, 0.9128]], "relaxed_in": "r²SCAN", "starting_structure": "a calculated one from the Alexandria database"}, "values": {"conductivity_W_per_m_K": 2.4, "conductivity_by_axis_W_per_m_K": {"a": 2.6, "b": 2.1, "c": 2.3}, "principal_conductivities_W_per_m_K": [2.1, 2.2, 3.0], "isotopically_pure_conductivity_W_per_m_K": 2.4, "conductivity_in_100_nm_grains_W_per_m_K": 2.1, "conductivity_by_axis_within_one_100_nm_grain_W_per_m_K": {"a": 2.2, "b": 1.8, "c": 2.1}, "frequency_below_which_heat_is_carried_in_100_nm_grains_cm-1": {"50%": 87, "90%": 429}, "percent_of_heat_by_the_lowest_three_branches_in_100_nm_grains": 39, "lattice_thermal_diffusivity_mm2_per_s": 1.1, "isochoric_heat_capacity_MJ_per_m3_K": 2.28, "heat_carriers": {"median_free_path_nm": 6.3, "median_speed_km_per_s": 2.3, "median_lifetime_ps": 2.8, "percent_of_heat_capacity_that_carries_half_the_heat": 2.2}, "frequency_below_which_heat_is_carried_cm-1": {"50%": 75, "90%": 385}, "percent_of_heat_by_frequency_cm-1": {"0 to 100": 64, "100 to 200": 17, "200 to 300": 6, "300 to 400": 4, "400 to 500": 3, "500 to 600": 2, "over 600": 5}, "percent_of_heat_by_branch": {"1": 17, "2": 18, "3": 13, "4": 6, "5": 9, "6": 4, "7 to 48": 33}, "modes_that_carry_the_most_heat": [{"branch": 2, "at": "q = (0, 1/5, 0)", "equivalent_wavevectors": 2, "frequency_cm-1": 24, "speed_km_per_s": 3.1, "lifetime_ps": 52, "percent_of_heat": 3.6}, {"branch": 1, "at": "q = (0, 0, 1/7)", "equivalent_wavevectors": 2, "frequency_cm-1": 17, "speed_km_per_s": 3.1, "lifetime_ps": 43, "percent_of_heat": 2.7}, {"branch": 3, "at": "q = (1/7, 0, −1/7)", "equivalent_wavevectors": 2, "frequency_cm-1": 37, "speed_km_per_s": 4.8, "lifetime_ps": 14, "percent_of_heat": 2.3}, {"branch": 3, "at": "q = (0, 0, 1/7)", "equivalent_wavevectors": 2, "frequency_cm-1": 38, "speed_km_per_s": 5.2, "lifetime_ps": 12, "percent_of_heat": 2.0}, {"branch": 1, "at": "q = (1/7, 0, 0)", "equivalent_wavevectors": 2, "frequency_cm-1": 18, "speed_km_per_s": 2.2, "lifetime_ps": 60, "percent_of_heat": 2.0}, {"branch": 1, "at": "q = (1/7, 1/5, −1/7)", "equivalent_wavevectors": 4, "frequency_cm-1": 31, "speed_km_per_s": 2.8, "lifetime_ps": 22, "percent_of_heat": 2.0}, {"branch": 2, "at": "q = (0, 0, 1/7)", "equivalent_wavevectors": 2, "frequency_cm-1": 24, "speed_km_per_s": 4.6, "lifetime_ps": 13, "percent_of_heat": 1.8}, {"branch": 2, "at": "q = (1/7, 0, −1/7)", "equivalent_wavevectors": 2, "frequency_cm-1": 29, "speed_km_per_s": 4.8, "lifetime_ps": 9.8, "percent_of_heat": 1.6}], "heat_capacity_weighted_anharmonic_linewidth_percent_of_frequency": 3.4, "cubic_forces_at_classical_thermal_displacements_percent_of_harmonic": 15, "four_phonon_percent_of_heat_carrying_phonons_scattering": 18, "tunnelling_percent_of_conductivity": 16}, "ground_state": {"method": "r²SCAN", "program": "dft", "energy_above_hull_meV_per_atom": 0, "magnetic_order": "none"}, "notes_on_the_results": {"notes": ["The direction of the lowest principal value lies along b.", "The conductivity would be 33% higher without four-phonon scattering, and 1% lower in the relaxation-time approximation.", "Our own correction for the longest sound waves, which phono3py's mesh samples poorly, gives 10% of the conductivity.", "The grains' walls are taken to scatter every phonon. The conductivity in grains includes 0.40 W/(m K) of tunnelling, which was calculated again with the walls' scattering added to the modes' widths. The values by axis within one grain include tunnelling.", "Tunnelling isn't calculated again for the mean values without four-phonon scattering and with one isotope of each element, but is held at 0.39 W/(m K).", "By the fitted force constants, the lowest optical mode at Γ is 53 cm⁻¹, moving the atoms mostly along c, with 68% of its kinetic energy on Sr and 24% on Hf; and the lowest mode of the waves that double the cell, at q = (1/2, 1/2, 0), is 38 cm⁻¹, moving the atoms mostly along c, with 65% of its kinetic energy on Sr and 24% on Hf. Under 40 cm⁻¹ the fit can be off by tens of cm⁻¹, and can hide a weak instability. A mode can be low because its atoms are heavy, so these shares needn't show which atom is held most loosely.", "A separate calculation of its harmonic spectrum, by frozen waves, found no imaginary mode at its own wavevectors."]}, "run_times": {"this_property": ["Drawing of randomly displaced supercells: 2 s on 4 vCPUs (AMD EPYC).", "r²SCAN single point, 72 runs: from 8 s (48 atoms, 9 k-points) to 21 s (80 atoms, 9 k-points) on 16 vCPUs (AMD EPYC), summing to 16 min.", "r²SCAN single point, 18 runs: from 15 s (48 atoms, 4 k-points) to 25 s (64 atoms, 4 k-points) on 4 vCPUs (AMD EPYC), summing to 6.6 min.", "r²SCAN DFPT permittivity and Born charges with their ground state (16 atoms, 45 k-points, further k-points of its own for the field's response): 21 s on 16 vCPUs (AMD EPYC).", "phono3py and FourPhonon, phonon Boltzmann transport with three-phonon scattering and randomly sampled four-phonon processes, after a fit of force constants to given forces (16 atoms, 490 three-phonon q-points): 7.5 min on 16 vCPUs (AMD EPYC).", "Together these used 6.9 vCPU-hours."]}}